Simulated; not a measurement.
{"formula": "C3H7N5O6", "space_group": "P-1", "property": "effective masses", "method": {"name": "r²SCAN+rVV10 without spin–orbit coupling or phonons, as the bare bands' conductivity masses, averaged over each edge's carriers at 300 K", "program": "The DFT code and BoltzTraP2 26.3.1"}, "notes": ["A carrier's mass is the harmonic mean over directions.", "The distance to the next band is the least at one k-point, among the states within 0.1 eV of the edge.", "A density-of-states mass gives the effective density of states at 300 K, and can lie under the conductivity mass where a band isn't parabolic.", "Coordinates of k are in the reciprocal axes of the conventional cell.", "The remaining notes are on the crystal's structure and ground state.", "In a crystal of molecules, the gap in r²SCAN+rVV10 was typically 35 to 45% narrower than by G₀W₀ in our tests."], "structure": {"cell": {"a": 4.919, "b": 6.674, "c": 11.975, "alpha": 99.41, "beta": 99.29, "gamma": 98.56}, "sites": [["C", "2i", 0.0272, 0.1517, 0.1291], ["C", "2i", 0.0928, 0.9957, 0.1989], ["C", "2i", 0.3296, 0.8433, 0.319], ["H", "2i", -0.0132, 0.5908, 0.2905], ["H", "2i", 0.2738, 0.7911, 0.9825], ["H", "2i", 0.2924, 0.102, 0.5768], ["H", "2i", 0.3059, 0.532, 0.0775], ["H", "2i", 0.4299, 0.2877, 0.8932], ["H", "2i", 0.5097, 0.1371, 0.2881], ["H", "2i", 0.4917, 0.6649, 0.4237], ["O", "2i", 0.067, 0.8407, 0.5546], ["O", "2i", 0.1917, 0.6547, 0.6806], ["O", "2i", 0.2021, 0.305, 0.1339], ["O", "2i", 0.2174, 0.4293, 0.4316], ["O", "2i", 0.2244, 0.8983, 0.9327], ["O", "2i", 0.3737, 0.672, 0.0686], ["N", "2i", 0.0124, 0.6887, 0.6001], ["N", "2i", 0.0742, 0.1754, 0.8011], ["N", "2i", 0.0729, 0.731, 0.2742], ["N", "2i", 0.3425, 0.0152, 0.2723], ["N", "2i", 0.4713, 0.2057, 0.6091]], "relaxed_in": "r²SCAN+rVV10", "starting_structure": "a measured one from the Crystallography Open Database"}, "values": {"electron_mass_mₑ": 4.7, "electron_masses_by_direction_mₑ": {"at 5° from b": 3.5, "at 10° from a": 4.4, "at 8° from the normal to the ab plane": 8.2}, "electron_density_of_states_mass_mₑ": 3.6, "effective_density_of_conduction_states_at_300_K_per_cm3": 1.7e+20, "conduction_bottom_at": "zone-boundary point k = (0.5, 0, −0.5)", "distance_to_the_next_conduction_band_eV": 0.06, "hole_mass_mₑ": 8.6, "hole_masses_by_direction_mₑ": {"at 13° from [101]": 5.2, "at 24° from a": 9.1, "at 9° from the normal to the ac plane": 21}, "hole_density_of_states_mass_mₑ": 8.1, "effective_density_of_valence_states_at_300_K_per_cm3": 5.8e+20, "valence_top_at": "zone-boundary point k = (0.5, 0, 0)", "distance_to_the_next_valence_band_eV": 0.0}, "ground_state": {"method": "r²SCAN+rVV10", "program": "dft", "energy_above_hull_meV_per_atom": 285, "magnetic_order": "none"}, "notes_on_the_results": {"notes": ["The remaining notes are on the crystal's structure and ground state.", "Its volume ends 6% smaller than in the measured structure from which it began. The calculation leaves out thermal and zero-point expansion."], "on_the_method": {"known_error": "We have no test on crystals of molecules or on bands as narrow as its electrons' and holes', whose masses depend strongly on the functional, and whose real carriers often hop as small polarons."}}, "run_times": {"this_property": ["r²SCAN+rVV10 single point with band energies, 5 runs (42 atoms, 30 k-points): from 9 s (bands at 14 k-points) to 24 s (bands at 320 k-points) on 16 vCPUs (AMD EPYC), summing to 87 s.", "BoltzTraP2, band interpolation and Boltzmann transport (42 atoms, 7 bands, 344 irreducible k-points): 7 s on 4 vCPUs (AMD EPYC).", "Together these used 24 vCPU-minutes."]}}